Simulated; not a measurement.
{"kind": "a ferroelectric domain wall in a random alloy", "material": "Zr₀.₉₂₉Ti₀.₀₇₁O₂", "phase": "the polar orthorhombic phase (Pca2₁), with its long axis a, its polar and spacer layers of oxygen stacked along b, and its polar axis c. Its non-polar parent is taken as the cubic fluorite", "condition": "on its own relaxed lattice", "wall": "180° wall on (010), with the tetragonal pattern reversed and the polar layers in register, which is locally Pbca", "domains": "B is A under the operation (a,b,−c) about a cation's site of the cubic fluorite. The tetragonal pattern is the oxygen columns' alternating shift along a.", "route": "As the wall moves, the threefold oxygens pass through the cations' plane, into the next tetrahedron along c. A layer that is half switched shears towards the monoclinic phase, and isn't counted as a form of this wall.", "method": "Plane-wave PAW DFT at 0 K, with no applied field and no zero-point energy, in the DFT code, whose builds are named with the runs below. The main method is r²SCAN+rVV10, on whose forces the structures were relaxed. The periodic cell has 168 sites and two walls, and is 35 Å long. It holds one random arrangement (number 1), with the guests spread evenly over the planes, and its lattice is the single domain's, relaxed in the host's shape. The wall's energy is the mean of four walls, from two cells in which the domains have changed places, so that the alloy's local preference for either domain cancels. One wall was then put at four places, 5.0 Å apart, which climbing elastic bands join. The learned potential PET-MAD proposed starts and steps. It relaxed 6 shaken copies of each single domain, 11 of each place of the wall and several starting paths for each band, and DFT tried the lowest. A copy of a single domain in which a row had reversed wasn't counted, though in a rich alloy one can be lower. The values in r²SCAN, PBEsol, LDA and HSE06 are single points on the main method's structures, stretched as each one's lattice of the pure host is, which tend to agree better than separate relaxations would. In a rich alloy the pure host's stretch leaves the other methods under stress. The DFT code's energies are on a shifted 2×2×1 k-mesh, at a cutoff of 540 eV (510 in HSE06). Its search for lower electronic states was on for each of those points, which were closed shells, without spin.", "numerical_checks": "One arrangement in a small cell is only a sample. Along one series of AlScN the wall's energy strayed from a smooth trend by up to about 20%. Barriers hold only for the cell that is named, since in AlN eight lone defects' effects on one changed by 100% of their mean size, on average, in a cell of twice the area.", "series": ["The 180° wall on (010), with the tetragonal pattern reversed and the polar layers in register, which is locally Pbca, moving so that the threefold oxygens pass through the cations' plane, into the next tetrahedron along c, in ZrO₂ alloyed with Ti, in arrangement 1, changing the share of its Zr that is replaced", "The 180° wall on (010), with the tetragonal pattern reversed and the polar layers in register, which is locally Pbca, moving so that the threefold oxygens pass through the cations' plane, into the next tetrahedron along c, in ZrO₂ with about 6% of its Zr replaced, in arrangement 1, changing the guests"], "lab_check": "No measured wall energy, barrier or binding energy was found for HfO₂ or ZrO₂, so these values are unchecked. Of the first twelve 180° walls calculated in Hf₀.₅Zr₀.₅O₂, the main method's lowest is the one that is locally Pbca, which is the one that has been imaged (PMC8814215). That is a weak test, since earlier calculations agree. A preprint's line scans find more La at two of HfO₂'s walls than in the domains (arXiv:2603.15041), and our mark, set beforehand, was that La paired with a vacancy binds by over 0.05 eV at more than half of the walls. It does so at four of the six that were calculated, one of them by only 0.07 eV, and the other two give no binding, since the vacancy hops. That too is weak, as it tests only a sign, and our rule for telling a hop was settled after those runs.", "wall_energy_mJ_per_m2": {"r²SCAN+rVV10": -14, "r²SCAN": -1, "PBEsol": -9, "LDA": -21, "HSE06": 8}, "mean_barrier_of_the_three_steps_in_both_directions_mJ_per_m2": {"r²SCAN+rVV10": 190, "r²SCAN": 200, "PBEsol": 188, "LDA": 199, "HSE06": 226}, "agreement": "The methods disagree on the sign of the wall's energy, and span 138% of the largest value. The methods agree on the sign of the mean barrier to one step of the wall, and span 17% of the largest value.", "frame": "The wall lies in the xy plane, with the domain A above it and B below, and a step moves it upwards, so that B grows. From the non-polar parent, A's cations are shifted against its anions towards +x, and B's towards −x, and at a 90° wall both towards +z as well. A row is a line of atoms along x.", "steps": [{"band": 1, "cations_beside_the_oxygens_that_move": {"Zr": 8}, "barrier_upwards_and_downwards_eV": {"r²SCAN+rVV10": [0.686, 0.688], "r²SCAN": [0.727, 0.75], "PBEsol": [0.678, 0.673], "LDA": [0.707, 0.676], "HSE06": [0.813, 0.856]}}, {"band": 2, "cations_beside_the_oxygens_that_move": {"Zr": 7, "Ti": 1}, "barrier_upwards_and_downwards_eV": {"r²SCAN+rVV10": [0.549, 0.553], "r²SCAN": [0.581, 0.572], "PBEsol": [0.535, 0.545], "LDA": [0.565, 0.59], "HSE06": [0.655, 0.633]}}, {"band": 3, "cations_beside_the_oxygens_that_move": {"Zr": 8}, "barrier_upwards_and_downwards_eV": {"r²SCAN+rVV10": [0.658, 0.65], "r²SCAN": [0.693, 0.698], "PBEsol": [0.655, 0.642], "LDA": [0.69, 0.659], "HSE06": [0.772, 0.79]}}], "in_r²SCAN+rVV10": {"lattice_Å": {"a": 5.263, "b": 5.037, "c": 5.066}, "shift_between_the_domains_as_a_share_of_the_pure_host's": 1.015, "wall's_area_in_the_cell_Å2": 53.3, "pure_host's_wall_energy_mJ_per_m2": -23, "bonds_and_charges": {"about": "An ion's neighbours are the counter-ions within 1.27 times the mean of its three shortest bonds.", "in_a_single_domain": {"O": {"least_and_most_Bader_charge": [-1.36, -1.24]}, "Zr": {"ions_by_number_of_neighbours": {"7": 52}, "shortest_mean_longest_bond_Å": [2.016, 2.159, 2.34], "least_and_most_Bader_charge": [2.69, 2.7]}, "Ti": {"ions_by_number_of_neighbours": {"7": 4}, "shortest_mean_longest_bond_Å": [1.853, 2.085, 2.46], "least_and_most_Bader_charge": [2.36, 2.36]}}, "within_2.9_Å_of_the_walls": {"O": {"least_and_most_Bader_charge": [-1.36, -1.25]}, "Zr": {"ions_by_number_of_neighbours": {"7": 16}, "shortest_mean_longest_bond_Å": [2.015, 2.158, 2.287], "least_and_most_Bader_charge": [2.69, 2.69]}}}, "about_the_shift_between_the_domains": "It's the oxygens' travel on this route, which grows as the polar distortion weakens."}, "gap_on_the_k-mesh,_which_misses_Γ,_in_a_single_domain_and_with_the_walls_eV": {"r²SCAN+rVV10": [3.51, 3.5], "HSE06": [4.79, 4.79]}, "structure_in_r²SCAN+rVV10": {"about": "The atoms within 2.9 Å of the plane where the domains were joined, in Å.", "cell": [[5.066, 5.263, 0.0], [-5.066, 5.263, 0.0], [-0.018, -0.009, 35.184]], "atoms": ["O -0.687 1.937 -2.153", "O -3.214 5.925 -2.134", "O -0.669 7.219 -2.130", "O -3.199 0.659 -2.137", "O -5.740 4.564 -2.866", "Zr -0.031 0.162 -1.151", "Zr 2.511 2.447 -1.179", "Zr -0.023 5.424 -1.185", "Zr -2.558 2.449 -1.185", "O 1.244 1.365 0.213", "O -1.289 6.520 0.228", "O 1.216 3.875 -0.223", "O 3.733 3.990 -0.150", "O 1.250 6.632 0.218", "O -1.293 1.261 0.213", "O -3.857 3.876 -0.228", "O -1.321 3.997 -0.229", "Zr -0.041 2.802 1.159", "Zr -2.584 5.087 1.155", "Zr -0.050 8.047 1.161", "Zr 2.466 5.095 1.180", "O 0.679 1.984 2.898", "O 0.564 4.624 2.092", "O 3.079 3.276 2.272", "O 0.632 7.219 2.874", "O -1.897 0.693 2.871", "O -4.477 4.587 2.111", "O -1.911 3.325 2.140"]}, "run_times": ["r²SCAN+rVV10 relaxation of the unit cell, with starts or steps proposed by the learned potential PET-MAD, and its Berry phases (12 atoms): 42 s on 8 vCPUs (AMD EPYC).", "r²SCAN+rVV10 relaxations and elastic bands of a clean wall in the DFT code, with starts or steps proposed by the learned potential PET-MAD and a rough term for long-range fields (84 atoms): 971 s on 16 vCPUs (AMD EPYC).", "r²SCAN+rVV10 single points, with a search for lower electronic states, 2 runs (84 to 168 atoms): 196 to 1,532 s each on 16 vCPUs (AMD EPYC).", "r²SCAN+rVV10 relaxations of the alloy's two single domains, in the DFT code, with starts or steps proposed by the learned potential PET-MAD (168 atoms): 294 s on 16 vCPUs (Intel Xeon).", "r²SCAN+rVV10 relaxations of the alloy with the wall at one place, in the DFT code, with starts or steps proposed by the learned potential PET-MAD, 5 runs (168 atoms): 150 to 334 s each on 16 vCPUs (AMD EPYC, Intel Xeon).", "r²SCAN+rVV10 elastic bands of one step of the wall, in the DFT code, with starts or steps proposed by the learned potential PET-MAD, 3 runs (168 atoms): 1,436 to 1,469 s each on 16 vCPUs (Intel Xeon).", "r²SCAN relaxation of the unit cell, with starts or steps proposed by the learned potential PET-MAD, and its Berry phases (12 atoms): 49 s on 8 vCPUs (AMD EPYC).", "r²SCAN single points, with a search for lower electronic states (168 atoms): 1,009 s on 16 vCPUs (AMD EPYC).", "PBEsol relaxation of the unit cell, with starts or steps proposed by the learned potential PET-MAD, and its Berry phases (12 atoms): 51 s on 8 vCPUs (AMD EPYC).", "PBEsol single points, with a search for lower electronic states (168 atoms): 464 s on 16 vCPUs (Intel Xeon).", "LDA relaxation of the unit cell, with starts or steps proposed by the learned potential PET-MAD, and its Berry phases (12 atoms): 42 s on 8 vCPUs (AMD EPYC).", "LDA single points, with a search for lower electronic states (168 atoms): 287 s on 16 vCPUs (Intel Xeon).", "HSE06 relaxation of the unit cell, with starts or steps proposed by the learned potential PET-MAD (12 atoms): 51 s on 8 vCPUs (AMD EPYC).", "HSE06 single points, with a search for lower electronic states (168 atoms): 5,855 s on 16 vCPUs (AMD EPYC)."]}